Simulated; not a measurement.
{"formula": "Bi2Se3", "space_group": "Pnma", "property": "orbital make-up of the electronic states", "method": {"name": "r²SCAN+rVV10, with Löwdin's projections of the states", "program": "our DFT code", "known_error": "In our tests on 61 crystals, our DFT code and VASP agreed within 0.05 eV on a centre and 1 point on a share nine times in ten, but another choice of orbitals often changes a share by 10 to 60% of itself, and typically moves a centre by 0.1 eV, or by 0.3 for an early metal's d and 0.7 for a metal's p."}, "notes": ["Our DFT code projects the states on free atoms' orbitals, made orthogonal by Löwdin's method, and our own script averages over energy, so counts and shares are approximate.", "A shell's centre is the mean energy of the middle 80% of its filled states, over all its element's atoms, and its marks are the means around their 10% and 90% points. Its count includes its share of the bonds, so a formally empty shell has one too.", "Energies are from the valence-band top, and states are counted down to −17 eV. A shell may have gaps between its marks, so its centre is a mean and needn't be a level. Weight in a distant band can pull a mark far out, and the centre too.", "The shares of the highest filled and the lowest empty state are means over any states that are degenerate with them. Those within 0.3 eV can differ, since a flatter band nearby can outweigh that state.", "The rest of the states lies in shells that aren't named, such as most elements' outer s, or in no orbital, as between the atoms.", "These states are calculated without spin–orbit coupling, which would split Bi 6p and Se 4p.", "The remaining notes are on the crystal's structure and ground state.", "A real form can lie above another if it is made at high pressure or temperature. DFT can also misrank two forms, as r²SCAN puts rutile above anatase, and hcp Co above bcc.", "Without spin–orbit coupling, the gap in r²SCAN+rVV10 of a compound of Pb, Bi or Po can be far wider than the real one, as it is in PbTe and Bi₂Te₃.", "With spin–orbit coupling a gap in r²SCAN+rVV10 is usually too narrow, so it needn't be nearer the real one than the gap without."], "caution": "The crystal's structure or ground state is in some doubt; see the notes after the results.", "values": {"filled_shells": {"Bi 6s": {"electrons_per_atom": 1.9, "centre_eV": -10.18, "lower_mark_eV": -13.4, "upper_mark_eV": -4.2}, "Bi 6p": {"electrons_per_atom": 2.3, "centre_eV": null, "lower_mark_eV": null, "upper_mark_eV": -1.5}, "Se 4p": {"electrons_per_atom": 4.5, "centre_eV": -2.04, "lower_mark_eV": -4.9, "upper_mark_eV": -0.5}}, "shares_within_0.3_eV_of_the_valence_band_top_percent": {"Se 4p": 86, "Bi 6s": 6, "Bi 6p": 6, "the rest": 2}, "shares_within_0.3_eV_of_the_conduction_band_bottom_percent": {"Bi 6p": 65, "Se 4p": 20, "Bi 6s": 1, "the rest": 14}, "shares_of_the_highest_filled_state_percent": {"Se 4p": 87, "Bi 6s": 7, "Bi 6p": 3, "the rest": 2}, "shares_of_the_lowest_empty_state_percent": {"Bi 6p": 65, "Se 4p": 16, "Bi 6s": 1, "the rest": 17}}, "structure": {"cell": {"a": 11.963, "b": 4.121, "c": 11.541}, "sites": [["Bi", "4c", 0.0147, 0.25, 0.171], ["Bi", "4c", 0.3449, 0.25, 0.9614], ["Se", "4c", 0.0534, 0.25, 0.633], ["Se", "4c", 0.2161, 0.25, 0.3027], ["Se", "4c", 0.3745, 0.25, 0.5531]], "relaxed_in": "r²SCAN+rVV10", "starting_structure": "a measured one from the Crystallography Open Database"}, "ground_state": {"method": "r²SCAN+rVV10", "program": "our DFT code", "energy_above_hull_meV_per_atom": 11, "magnetic_order": "none"}, "notes_on_the_results": {"notes": ["Part of Bi 6p lies far down, among the s bands, which pull its lower mark down to −10.5 eV, and can pull its centre too, which comes out at −3.59 eV, so neither is given as a value.", "The remaining notes are on the crystal's structure and ground state.", "The crystal lies 11 meV per atom above another structure of this formula, a measured one (COD 9011965) in space group R-3m.", "The ground state's band edges weren't searched for again with spin–orbit coupling, so its gap with that may be too wide."]}, "run_times": {"this_property": ["Our DFT code, r²SCAN+rVV10 single point with density of states (20 atoms, 54 k-points, 350-point k-mesh for the density of states): 87 s on 16 vCPUs (Intel Xeon)."]}}